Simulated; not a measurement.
{"formula": "Sr2Eu2Bi2O", "space_group": "I4/mmm", "property": "relaxed structure and formation energy", "method": {"name": "r²SCAN+rVV10", "program": "our DFT code"}, "notes": ["A learned potential took the relaxation's first steps, and DFT finished it. No distortion of lower symmetry was looked for, except any that an order of spins or orbitals brings, so the crystal may be unstable against one.", "The hull is built from a list of measured and predicted phases of these elements, in the same method. Most of those were relaxed by a learned potential and then loosely by DFT, which in a few left the potential's cell as it was.", "Without spin–orbit coupling, which lowers free atoms of Tl, Pb, Bi and Po, the cohesive energy is too high.", "Our list of phases has no other structure of this formula, so none was compared.", "r²SCAN can make the volume of a compound of divalent Eu 5% too small."], "caution": "Some of these results are doubtful; see the notes after them.", "structure": {"cell": {"a": 4.928, "c": 17.328}, "sites": [["Sr", "4e", 0, 0, 0.1664], ["Eu", "4c", 0, 0.5, 0], ["Bi", "4e", 0, 0, 0.3632], ["O", "2a", 0, 0, 0]], "relaxed_in": "r²SCAN+rVV10", "before_relaxation": {"source": "a calculated one, made by putting other elements into a structure from the Materials Project or the Crystallography Open Database and relaxing it with the learned potential PET-OMat", "space_group": "I4/mmm", "cell": {"a": 4.971, "c": 17.639}, "sites": [["Sr", "4e", 0, 0, 0.1682], ["Eu", "4c", 0, 0.5, 0], ["Bi", "4e", 0, 0, 0.3637], ["O", "2a", 0, 0, 0]]}}, "values": {"formation_energy_eV_per_atom": -1.752, "energy_above_hull_meV_per_atom": 0, "cohesive_energy_eV_per_atom": 4.13, "band_gap_eV": 0.0, "states_at_fermi_level_per_eV_per_atom": 0.07, "unenhanced_sommerfeld_coefficient_mJ_per_K2_per_mol_of_atoms": 0.15, "density_g_per_cm3": 7.21, "volume_Å3_per_atom": 30.06, "magnetic_order": "ferromagnetic", "kind_of_order_is_decided_in_this_method": false, "net_moment_μB_per_formula_unit": 14.0, "formation_energy_with_spin_orbit_eV_per_atom": -1.735, "band_gap_with_spin_orbit_eV": 0.0, "states_at_fermi_level_with_spin_orbit_per_eV_per_atom": null, "dimensions_of_bonding": 3, "is_polar": false, "nearest_neighbours_Å": {"Eu–O": 2.46, "Sr–O": 2.88, "Sr–Bi": 3.41}, "neighbours": {"Sr": "1 O at 2.88 Å and 5 Bi (1 at 3.41 and 4 at 3.52 Å)", "Eu": "2 O at 2.46 Å (180° apart), 4 Bi at 3.42 Å and 4 Eu at 3.48 Å", "Bi": "5 Sr (1 at 3.41 and 4 at 3.52 Å) and 4 Eu at 3.42 Å", "O": "4 Eu at 2.46 Å and 2 Sr at 2.88 Å [OEu₄Sr₂ octahedron, uneven bonds]"}, "shortest_distances_of_other_pairs_Å": {"Sr–Eu": 3.79}, "lowest_mixture_of_other_formulas": [{"formula": "Eu4Bi2O", "space_group": "I4/mmm", "share_of_atoms": 0.5, "formation_energy_eV_per_atom": -1.724, "structure_is_from": "the Materials Project"}, {"formula": "Sr4Bi2O", "space_group": "I4mm", "share_of_atoms": 0.5, "formation_energy_eV_per_atom": -1.739, "structure_is_from": "the Materials Project"}], "energy_above_that_mixture_meV_per_atom": -21}, "notes_on_the_results": {"notes": ["The values with spin–orbit coupling rest on a further run, with no atom moved and the spins started along c. All the others leave it out. In our tests on six compounds, our DFT code and VASP differed by 0.01 eV per atom on average in the coupling's effect on the formation energy. The states vary steeply with energy near the Fermi level, so their average can be far from the density at that level itself.", "The states at the Fermi level are averaged over about 0.1 eV. Its bands overlap so little that this average may be what gives it most of them, so they and the Sommerfeld coefficient are only rough.", "The formation energy is relative to fcc Sr (ferromagnetic in r²SCAN+rVV10, unlike the real metal; the moments lower that metal by about 8 meV per Sr atom), distorted bcc Eu (antiferromagnetic in r²SCAN+rVV10), rhombohedral Bi and O₂ molecules.", "The relaxed crystal is itself among the listed phases, one built by analogy with a form of Sr₂Eu₂Sb₂O.", "The magnetic order is undecided, since the lowest states are too close to rank with confidence.", "It has no gap, as the valence and conduction bands overlap, by at least 0.17 eV. r²SCAN puts europium's filled 4f states too high, which often closes a gap, and then makes its magnetic order unreliable. In that functional the crystal's electrons nearly fill whole bands, so the real one may well be a semiconductor.", "With spin–orbit coupling it has no gap, as the valence and conduction bands, of both spins together, overlap by at least 0.23 eV. Without it there is none, as they overlap by at least 0.17 eV. The two overlaps come from different k-points, so a change in them needn't all be the coupling's.", "r²SCAN+rVV10 can choose the wrong magnetic order in a metal."], "on_the_method": {"known_error": "On compounds with a large volume per atom in our tests, it missed measured formation enthalpies by 0.06 eV per atom and volumes by 1.7% on average. Its competing phases and elements may have used any of our builds. Put on one zero, their energies agreed within 0.13 meV per atom in nine of ten, but about one magnetic run in fifty ended in another state."}}, "run_times": {"relaxation_and_ground_state": ["Our DFT code, r²SCAN+rVV10 single point, 8 runs (spin-polarised): from 11 s (7 atoms, 144 k-points, light settings) to 29 s (7 atoms, 288 k-points, light settings) on 4 vCPUs (Intel Xeon), summing to 2.5 min.", "Our DFT code, r²SCAN+rVV10 single point, 7 runs (spin-polarised): from 10 s (14 atoms, 72 k-points, light settings) to 50 s (28 atoms, 72 k-points, light settings) on 16 vCPUs, summing to 2.8 min.", "Our DFT code, r²SCAN+rVV10 relaxation (7 atoms, 243 k-points, spin-polarised, 5 steps): 15 s on 16 vCPUs (Intel Xeon).", "Our DFT code, r²SCAN+rVV10 single point with band energies, 6 runs (7 atoms, 392 k-points, spin-polarised): from 12 s (bands at 10 k-points) to 36 s (bands at 347 k-points) on 16 vCPUs (Intel Xeon), summing to 1.8 min.", "Our DFT code, r²SCAN+rVV10 single point with density of states (7 atoms, 147 k-points, 1,176-point k-mesh for the density of states, spin-polarised): 13 s on 16 vCPUs (Intel Xeon).", "Our DFT code, r²SCAN+rVV10+SOC single point with density of states (7 atoms, 147 k-points, 1,176-point k-mesh for the density of states): 33 s on 16 vCPUs (Intel Xeon).", "Our DFT code, r²SCAN+rVV10+SOC single point with band energies (7 atoms, 147 k-points, bands at 15 k-points): 29 s on 16 vCPUs (Intel Xeon).", "Together these used 1.8 vCPU-hours."]}}